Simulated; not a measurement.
{"property": "migration barrier, by several methods", "host": "SiC", "host_structure": "4H", "defect": "interstitial Ge", "charge": 0, "unpaired_electrons": 0, "definition": "The highest point of the lowest path that was found on which the guest can travel without end in at least one direction, counted from the defect's lowest form (a form is a relaxed local minimum), at a fixed charge and spin. As for diffusion in equilibrium, the path needn't pass through that form, though a guest that starts there has to get out of it first. The guest may take a host atom's site while that atom stays beside it (within 3.3 Å for the lowest form, unless the path has a lower one, and about 4.7 Å on the way, or 0.3 Å more in the larger cell). It leaves out the energy to form the defect, and any trapping at others. That path is r²SCAN's, for travel within the (0 0 1) plane. A rough first look in r²SCAN tried the charges +4, +2 and 0. This one was taken as the lowest of those over part of the gap. It needn't be the stable one at a given Fermi level.", "in_every_method": "The structures are r²SCAN's, in fixed supercells on the host's r²SCAN lattice, and the other methods' values are at those. A method shares the doubts of those that it builds on. There is no zero-point, thermal or spin–orbit term, and the two functionals have no added dispersion term. The values are for supercells with no spin polarisation, and a state with opposite moments on two parts of the defect can be lower.", "check_against_measurements": "Only the two functionals were set against measurements of anything like this defect. The search can miss a lower form or path, which no later method would mend, and a measured barrier can include trapping or be along a harder direction.", "methods": [{"method": "r²SCAN", "program": "dft", "how": "Plane-wave PAW DFT, on the host's r²SCAN lattice, with the supercell fixed and all atoms free. Forms were relaxed from many starts and joined by climbing-image elastic bands, in r²SCAN at 420 eV, in 96 sites with one mean-value k-point. The search then went on from its low forms and hops in 400 sites with one mean-value k-point. In all it took 201 relaxations and 180 bands in r²SCAN. r²SCAN's barrier is from single points on the deciding structures, at 520 eV with 2×2×2 k-points. Those runs were made earlier, and aren't among the times below.", "known_error": "It missed 10 loosely measured barriers of interstitials, most in nitrides, by 0.43 eV on average (at worst 1.15 too low).", "barrier_eV": 1.94}, {"method": "HSE06", "program": "dft", "how": "r²SCAN's value, plus the change from r²SCAN to HSE06 in self-consistent single points, in 96 sites at 520 eV with one mean-value k-point.", "known_error": "With its own structures it did about as well as r²SCAN on those.", "barrier_eV": 1.98}, {"method": "RPA+ on r²SCAN's orbitals", "program": "dft", "how": "r²SCAN's value, plus the change from r²SCAN to exact exchange with random-phase correlation and a local short-range correction, evaluated once on r²SCAN's orbitals. That is for the whole cell of 96 sites at 500 eV, without the cores' correlation, at the one k-point (½, ½, 0).", "known_error": "It wasn't checked on this sort of defect, and was no nearer than r²SCAN to other guests' measured barriers. Another k-point moved its change by up to 0.24 eV in a test with a small gap, and by 0.03 or less in four others.", "barrier_eV": 1.8, "each_run_with_its_scf": ["14.1 minutes on 32 vCPUs, with 20 GiB", "10.3 minutes on 32 vCPUs, with 20 GiB"]}, {"method": "RPA+ on HSE06's orbitals", "program": "dft", "how": "HSE06's value, plus the change from HSE06 to exact exchange with random-phase correlation and a local short-range correction, evaluated once on HSE06's orbitals. That is for the whole cell of 96 sites at 500 eV, without the cores' correlation, at the one k-point (½, ½, 0).", "known_error": "It wasn't checked on this sort of defect, and was no nearer than r²SCAN to other guests' measured barriers. Other k-points moved its change by up to 0.05 eV in five hops in Si and Ge.", "barrier_eV": 1.8, "each_run_with_its_scf": ["12.3 minutes on 32 vCPUs, with 24 GiB", "12.7 minutes on 32 vCPUs, with 24 GiB"]}, {"method": "CCSD(T) embedded in RPA+", "program": "dft", "how": "The value in RPA+ on HSE06's orbitals, plus the change when coupled cluster with singles, doubles and perturbative triples replaces it for 54 electrons on and around 1 Ge, 5 C and 7 Si, in the same cell and at the same k-point. It keeps about 8 to 11 virtual natural orbitals for each occupied one, with an MP2 correction for more. The rest of the crystal stays in RPA+.", "known_error": "It wasn't checked on this sort of defect, and was no nearer than r²SCAN to other guests' measured barriers. A larger region or more virtual orbitals moved it by up to 0.03 eV in five simple closed-shell hops.", "barrier_eV": 1.79, "each_run_with_its_scf_and_rpa": ["31.8 minutes on 32 vCPUs, with 36 GiB", "32.3 minutes on 32 vCPUs, with 36 GiB"]}], "warnings_in_those_runs": {"correlation_precision": "With these settings, the correlated method runs partly below double precision."}, "structures": {"about": "r²SCAN's places in the smaller cell, in Å, of the atoms near the change, at the minimum and then at the saddle, where like atoms are paired by nearness. The saddle needn't lie beside the minimum, so the arrows needn't show a single hop, and an atom's periodic image may be nearer to the guest than the place that is shown. A star marks CCSD(T)'s region.", "unit_cell_ang": [[3.078, 0.0, 0.0], [-1.539, 2.665, 0.0], [0.0, 0.0, 10.077]], "supercell_ang": [[0.0, 0.0, 10.077], [0.0, 10.661, 0.0], [-9.233, -5.33, 0.0]], "atoms": ["Ge* 0.00 0.00 0.00 → 0.52 1.01 0.84", "C* -1.00 0.17 1.76 → -0.39 -0.25 -0.21", "Si* 1.84 1.00 0.58 → 2.43 1.27 0.12", "C* -1.99 1.14 2.29 → -1.59 0.84 2.40", "C* 3.19 -0.04 -0.15 → 3.42 -0.13 -0.27", "Si* 0.26 -0.23 2.92 → -0.05 -0.06 3.10", "Si* 0.05 -2.11 0.59 → -0.07 -1.88 0.50", "Si* -0.06 0.00 -2.25 → -0.04 -0.06 -2.02", "Si* -1.98 1.09 0.48 → -1.75 0.83 0.47", "C* 1.60 2.70 -0.15 → 1.74 2.95 -0.28", "C* 1.71 0.87 2.44 → 1.53 0.87 2.57", "Si* 4.69 0.88 0.49 → 4.81 0.84 0.49", "Si* 0.01 3.51 0.49 → 0.02 3.42 0.50", "Si -3.22 -0.01 3.00 → -3.11 -0.04 3.02", "Si 3.12 3.55 0.49 → 3.18 3.69 0.49", "C 0.12 -2.04 2.46 → -0.01 -1.81 2.40", "C 4.65 2.65 -0.14 → 4.65 2.63 -0.15", "Si 3.09 -0.03 -2.03 → 3.15 -0.07 -2.12", "C -1.55 -2.75 -0.14 → -1.56 -2.78 -0.14", "Si 1.55 2.64 -2.04 → 1.57 2.70 -2.11", "C -1.58 -0.93 -2.74 → -1.57 -0.94 -2.67", "C -3.21 -0.04 -0.22 → -3.22 -0.05 -0.16", "C -1.57 2.73 -0.20 → -1.59 2.63 -0.18", "C 3.08 1.75 -2.65 → 3.10 1.74 -2.66", "C -3.06 -1.79 2.40 → -3.08 -1.81 2.38", "Si -1.60 2.75 3.01 → -1.54 2.63 3.01", "Si 1.57 2.63 3.02 → 1.54 2.68 3.05", "Si 3.18 -0.04 3.04 → 3.10 -0.04 3.01", "C 0.00 3.49 2.38 → 0.01 3.54 2.40", "Si 3.09 -1.81 0.50 → 3.09 -1.81 0.48", "C 1.61 -2.79 -0.15 → 1.53 -2.66 -0.13", "Si -3.03 -1.78 0.51 → -3.06 -1.82 0.48", "C 0.00 1.79 -2.73 → 0.02 1.75 -2.62", "C 1.54 -0.92 -2.66 → 1.55 -0.91 -2.63", "C 4.67 0.88 2.38 → 4.64 0.86 2.37", "Si -1.51 -2.71 3.02 → -1.54 -2.71 3.01", "C 0.01 -0.04 4.82 → -0.02 -0.04 4.95", "Si -1.53 -2.70 -2.04 → -1.54 -2.71 -2.02", "Si -3.12 -0.03 -2.09 → -3.11 -0.04 -2.04", "C 3.09 3.51 2.38 → 3.09 3.55 2.38"]}, "run_times": ["r²SCAN single point, in the DFT code, 2 runs (97 atoms): 8 to 9 s each on 16 vCPUs (AMD EPYC).", "HSE06 single point, in the DFT code, 2 runs (97 atoms): 28 to 30 s each on 16 vCPUs (AMD EPYC).", "RPA+ single point on r²SCAN's orbitals, in the DFT code, 2 runs (97 atoms): 617 to 846 s each on 32 vCPUs (AMD EPYC).", "RPA+ single point on HSE06's orbitals, in the DFT code, 2 runs (97 atoms): 740 to 761 s each on 32 vCPUs (AMD EPYC).", "CCSD(T) within RPA+ single point on HSE06's orbitals, in the DFT code, 2 runs (97 atoms): 1,912 to 1,940 s each on 32 vCPUs (AMD EPYC)."]}